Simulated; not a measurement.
{"formula": "NaBiWO4(SO4)", "space_group": "I-4", "property": "relaxed structure and formation energy", "method": {"name": "r²SCAN", "program": "dft", "known_error": "On oxides and halides in our tests, it missed measured formation enthalpies by 0.07 eV per atom and volumes by 1% on average. Its competing phases and elements may have used any of our builds. Put on one zero, their energies agreed within 0.13 meV per atom in nine of ten, but about one magnetic run in fifty ended in another state."}, "notes": ["A learned potential took the relaxation's first steps, and DFT finished it. No distortion of lower symmetry was looked for, except any that an order of spins or orbitals brings, so the crystal may be unstable against one.", "The values with spin–orbit coupling rest on a further run, with no atom moved. All the others leave it out. In our tests on four compounds of Pb, formation energies lay 0.12 eV per atom below measured enthalpies on average without the coupling, and 0.03 below with it.", "The hull is built from a list of measured and predicted phases of these elements, in the same method. Most of those were relaxed by a learned potential and then loosely by DFT, which in a few left the potential's cell as it was.", "In our tests the cohesive energies of 22 transition metals missed by 0.4 eV per atom on average, and a compound carries its elements' errors in proportion.", "Without spin–orbit coupling, which lowers free atoms of Tl, Pb, Bi and Po, the cohesive energy is too high.", "A label such as O1 counts that element's sites, in the structure's order.", "Our list of phases has no other structure of this formula, so none was compared.", "With spin–orbit coupling a gap in r²SCAN is usually too narrow, so it needn't be nearer the real one than the gap without."], "structure": {"cell": {"a": 5.109, "c": 11.637}, "sites": [["Na", "2a", 0, 0, 0], ["Bi", "2c", 0, 0.5, 0.25], ["W", "2b", 0, 0, 0.5], ["S", "2d", 0, 0.5, 0.75], ["O", "8g", 0.1296, 0.2624, 0.4165], ["O", "8g", 0.133, 0.7001, 0.8224]], "relaxed_in": "r²SCAN", "before_relaxation": {"source": "a calculated one from the Open Quantum Materials Database", "space_group": "I-4", "cell": {"a": 5.117, "c": 11.496}, "sites": [["Na", "2a", 0, 0, 0], ["Bi", "2c", 0, 0.5, 0.25], ["W", "2b", 0, 0, 0.5], ["S", "2d", 0, 0.5, 0.75], ["O", "8g", 0.135, 0.2653, 0.4163], ["O", "8g", 0.1357, 0.6989, 0.8237]]}}, "values": {"formation_energy_eV_per_atom": -1.887, "energy_above_hull_meV_per_atom": 20, "cohesive_energy_eV_per_atom": 4.97, "band_gap_eV": 4.32, "gap_is_direct": true, "least_direct_gap_eV": 4.32, "density_g_per_cm3": 6.3, "volume_Å3_per_atom": 12.66, "magnetic_order": "none", "formation_energy_with_spin_orbit_eV_per_atom": -1.834, "band_gap_with_spin_orbit_eV": 3.35, "least_direct_gap_with_spin_orbit_eV": 3.46, "dimensions_of_bonding": 3, "is_polar": false, "nearest_neighbours_Å": {"S–O": 1.49, "W–O": 1.78, "Bi–O": 2.38, "Na–O": 2.45}, "neighbours": {"Na": "8 O (4 at 2.45 and 4 at 2.66 Å) [NaO₈ triangular dodecahedron]", "Bi": "8 O (4 at 2.38 and 4 at 2.56 Å) [BiO₈ triangular dodecahedron]", "W": "4 O at 1.78 Å [WO₄ tetrahedron, angles 107 to 114°]", "S": "4 O at 1.49 Å", "O1": "1 W at 1.78 Å, 1 Bi at 2.38 Å and 1 Na at 2.45 Å", "O2": "1 S at 1.49 Å, 1 Bi at 2.56 Å and 1 Na at 2.66 Å"}, "shortest_distances_of_other_pairs_Å": {"Na–W": 3.61, "Na–Bi": 3.87, "Bi–W": 3.87}, "lowest_mixture_of_other_formulas": [{"formula": "Bi2W2O9", "space_group": "Pbcn", "share_of_atoms": 0.361, "formation_energy_eV_per_atom": -1.993, "structure_is_from": "the Materials Project"}, {"formula": "NaBi(SO4)2", "space_group": "P2_1/m", "share_of_atoms": 0.333, "formation_energy_eV_per_atom": -1.642, "structure_is_by_analogy": true}, {"formula": "Na2SO4", "space_group": "Fddd", "share_of_atoms": 0.194, "formation_energy_eV_per_atom": -1.969, "structure_is_from": "the Materials Project"}, {"formula": "WO3", "space_group": "Pbcn", "share_of_atoms": 0.111, "formation_energy_eV_per_atom": -2.313, "structure_is_from": "the Materials Project"}], "energy_above_that_mixture_meV_per_atom": 20}, "notes_on_the_results": {"notes": ["Through its 8 O, Na shares edges with 4 Bi, and corners with 4 W and 4 S. Through its 8 O, Bi shares edges with 4 Na, and corners with 4 W and 4 S. Through its 4 O, W shares corners with 4 Na and 4 Bi. Through its 4 O, S shares corners with 4 Na and 4 Bi.", "The formation energy is relative to bcc Na, rhombohedral Bi, bcc W, orthorhombic S₈ and O₂ molecules.", "No moments survive from a start with parallel spins.", "The band gap is direct, at the zone-boundary point k = (0.5, 0, 0.5). The conduction bands are as low at a point near k = (0.43, 0.11, 0.1), to within 0.01 eV. Here k is in the reciprocal axes of the conventional cell.", "Without spin–orbit coupling, a wide gap in r²SCAN of an oxide of Bi is typically within about 10% of the measured edge of absorption."]}, "run_times": {"relaxation_and_ground_state": ["The learned potential PET-MAD, first guess at the structure, which DFT may not use (12 atoms): 18 s on 4 vCPUs (AMD EPYC).", "r²SCAN single point, 3 runs (12 atoms): from 7 s (36 k-points) to 19 s (256 k-points) on 4 vCPUs (Intel Xeon), summing to 42 s.", "r²SCAN relaxation (12 atoms, 75 k-points, 5 steps): 16 s on 4 vCPUs (Intel Xeon).", "r²SCAN single point with band energies, 2 runs (12 atoms, 75 k-points): 17 s (bands at 28 k-points) and 25 s (bands at 80 k-points) on 4 vCPUs (Intel Xeon).", "r²SCAN+SOC single point with band energies (12 atoms, 36 k-points, bands at 9 k-points): 20 s on 4 vCPUs (Intel Xeon).", "r²SCAN+SOC single point with band energies (12 atoms, 36 k-points, with a search for the band edges over many further k-points): 10 s on 16 vCPUs (Intel Xeon).", "Together these used 12 vCPU-minutes."]}}